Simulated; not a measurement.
{"formula": "LaNi2Cu4", "space_group": "I4/mmm", "property": "plasma frequency and Fermi velocity", "method": {"name": "r²SCAN", "program": "The DFT code and BoltzTraP2 26.3.1", "known_error": "In our tests on 28 metals, its plasma frequencies missed the measured ones by 13% in the median and were mostly too high, most of all in the magnets Fe and FeSn, at 1.7 and 2.6 times the measured."}, "notes": ["BoltzTraP2 interpolated the bands from 468 irreducible k-points. The sums over the Fermi surface are at 300 K, without spin–orbit coupling. The plasma frequency is Drude's, unscreened. All electrons are taken to have one mean free path λ, which isn't calculated. Correlations that make electrons heavier are left out."], "structure": {"cell": {"a": 6.325, "c": 4.923}, "sites": [["La", "2a", 0, 0, 0], ["Ni", "4d", 0, 0.5, 0.25], ["Cu", "8h", 0.3065, 0.3065, 0]], "relaxed_in": "r²SCAN", "starting_structure": "a calculated one from the Alexandria database"}, "values": {"plasma_frequency_eV": 4.09, "rms_fermi_velocity_1e5_m_per_s": 4.56, "resistivity_times_mean_free_path_1e-16_ohm_m2": 13.8, "lowest_plasma_frequency_eV": 3.3, "highest_plasma_frequency_eV": 4.44, "resistivity_times_mean_free_path_along_best_axis_1e-16_ohm_m2": 11.8, "resistivity_times_mean_free_path_along_worst_axis_1e-16_ohm_m2": 20.8}, "ground_state": {"method": "r²SCAN", "program": "dft", "energy_above_hull_meV_per_atom": 102, "magnetic_order": "none"}, "notes_on_the_results": {"notes": ["The plasma frequency is 4.44 eV in the ab plane and 3.30 along c, with a root mean square of 4.09. On their own k-mesh, these sums have 0.43 states per eV and atom at the Fermi level.", "The resistivity times λ is 11.8 × 10⁻¹⁶ Ω m² in the ab plane and 20.8 along c, with a harmonic mean of 13.8."]}, "run_times": {"this_property": ["r²SCAN single point with band energies, 2 runs (7 atoms, 8×8×8 k-mesh): 19 s (bands at 78 k-points) and 30 s (bands at 196 k-points) on 4 vCPUs (Intel Xeon).", "r²SCAN single point with band energies, 3 runs (7 atoms, 8×8×8 k-mesh): from 11 s (bands at 320 k-points) to 12 s (bands at 468 k-points) on 16 vCPUs, summing to 34 s.", "BoltzTraP2, band interpolation and Boltzmann transport, 3 runs (7 atoms): from 4 s (7 bands, 78 irreducible k-points) to 5 s (8 bands, 468 irreducible k-points) on 4 vCPUs (AMD EPYC), summing to 14 s.", "Together these used 13 vCPU-minutes."]}}